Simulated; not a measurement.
{"formula": "Ti4VRh3", "space_group": "P4/mmm", "property": "magnetic ground state among collinear orders", "method": {"name": "r²SCAN", "program": "dft", "known_error": "On metals of V to Ni other than oxides and halides in our tests, it told rightly whether a magnet has a net moment or is an antiferromagnet in 82 of 96, made strong magnets' net moments 14% too large on average, and gave moments to 13 of 22 that have no magnetic order. Its competing phases and elements may have used any of our builds. Put on one zero, their energies agreed within 0.13 meV per atom in nine of ten, but about one magnetic run in fifty ended in another state."}, "notes": ["The moments are spins alone, and a site's is that within a sphere whose radius is about 0.4 of its atom's shortest bond.", "A label such as Ti1 counts that element's sites, in the structure's order.", "Plain r²SCAN's moments in the antiferromagnetic metals that we tested were about right where the measured ones are large, but 1 to 2 μB too high where those are about 2 μB or less. Plain r²SCAN also gives moments, small or large, to many metals that have no magnetic order."], "caution": "Some of these results are doubtful; see the notes after them.", "values": {"magnetic_order": "antiferromagnetic", "kind_of_order_is_decided_in_this_method": true, "net_moment_μB_per_formula_unit": 0.0, "site_moments_μB": {"Ti1": [0.07, -0.07], "V": [1.31, -1.31]}, "list_of_orders": [{"order": "the ground state's order (spins opposed in half of the V–V pairs at 3.10 Å and all at 12.31 Å)", "energy_meV_per_magnetic_atom": -13.0}, {"order": "spins opposed in half of the V–V pairs at 3.10 Å and none at 12.31 Å", "energy_meV_per_magnetic_atom": -12.8}, {"order": "spins opposed in half of the V–V pairs at 3.10 Å and half at 12.31 Å", "energy_meV_per_magnetic_atom": -12.7}, {"order": "parallel spins", "energy_meV_per_magnetic_atom": 0}, {"order": "spins opposed in all of the V–V pairs at 3.10 Å and none at 12.31 Å", "energy_meV_per_magnetic_atom": 6.1}]}, "structure": {"cell": {"a": 3.112, "c": 12.257}, "sites": [["Ti", "2g", 0, 0, 0.1247], ["Ti", "2g", 0, 0, 0.3754], ["V", "1c", 0.5, 0.5, 0], ["Rh", "1d", 0.5, 0.5, 0.5], ["Rh", "2h", 0.5, 0.5, 0.2558]], "relaxed_in": "r²SCAN", "starting_structure": "a calculated one from the Alexandria database"}, "ground_state": {"method": "r²SCAN", "program": "dft", "energy_above_hull_meV_per_atom": 38}, "notes_on_the_results": {"notes": ["By their coarse meshes of k-points, the list's energies can be several meV off.", "The crystal lies 38 meV per atom above another structure of this formula, one built by analogy with a form of Ti₄VGa₃, in space group I4/mmm.", "Spins are opposed in half of the V–V pairs at 3.11 Å and in half at 4.40 Å. The spins form (112) layers 2.1 Å apart, two up and two down.", "This is the lowest state found from ten collinear starts. The list's distances and energies, per V, are from rougher runs with fewer k-points, on the structure relaxed from parallel spins. With the two compared states relaxed and with the full k-points, this state lies 25 meV per V below parallel spins. The list leaves out further states, from +5.6 up.", "In its magnetic order, a distortion shifts atoms by up to 0.03 Å, which is averaged out in the structure that is given."]}}